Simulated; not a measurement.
{"formula": "Ba3ZnIn", "space_group": "Cmcm", "property": "optical response and colour of a metal", "method": {"name": "r²SCAN+rVV10", "program": "dft", "known_error": "In our tests on 21 metals, its reflectance near 633 nm missed the measured one by 4 percentage points in the median, but by 19 to 28 in copper, TiN and AuAl₂, and in an earlier test by 38 in VN."}, "notes": ["The spectrum is that of independent particles, without local fields or spin–orbit coupling. The free electrons' damping isn't calculated, but taken as 0.1 eV. The transitions between bands are smeared by 0.1 eV, and their lifetimes, which would smooth peaks and dips, are left out.", "A reflectance is a flat surface's at normal incidence, and the colour is that of its mirror reflection in daylight. They and ε are means over polarisations. The film is free-standing and has that mean ε, and the sunlight is AM1.5G. The sphere is far smaller than the wavelength, and a value for a range is a mean over photon energy. The dip is the lowest clear local minimum from 390 to 750 nm, and its place is only rough.", "Local fields would change ε most for light polarised perpendicular to its layers.", "The lowest plasmon is taken as the first energy at which ε₁ rises through zero with an ε₂ under 2, or under 5 if that zero is sharp. The strongest peak of energy loss can lie far higher. Over 8 eV ε₁ often grazes zero, so the plasmon can be many eV wide, and another zero could have counted. Its energy hasn't been tested against measurement."], "structure": {"cell": {"a": 5.942, "b": 23.329, "c": 5.938}, "sites": [["Ba", "4c", 0, 0.0781, 0.25], ["Ba", "4c", 0, 0.2493, 0.25], ["Ba", "4c", 0, 0.4196, 0.25], ["Zn", "4c", 0, 0.6599, 0.25], ["In", "4c", 0, 0.8395, 0.25]], "relaxed_in": "r²SCAN+rVV10", "starting_structure": "a calculated one from the Alexandria database"}, "values": {"unscreened_plasma_energy_of_free_electrons_eV": 2.57, "least_unscreened_plasma_energy_over_polarisations_eV": 1.42, "polarisation_of_plasmon_and_onset": "along a", "lowest_plasmon_eV": 8.26, "interband_onset_eV": null, "reflectance_percent": {"450 nm": 59, "550 nm": 61, "633 nm": 59, "650 nm": 61}, "permittivity_at_633_nm": {"ε1": -6.5, "ε2": 13}, "dip_in_reflectance": {"wavelength_nm": 600, "reflectance_percent": 55}, "interband_ε2": {"0.5 eV": 54, "0.75 eV": 40, "1 eV": 32, "1.25 eV": 21, "1.5 eV": 16, "2 eV": 12, "3 eV": 4.4, "5 eV": 3.4}, "plasmonic_quality_−ε1/ε2_at_633_nm": 0.5, "colour_CIELAB": {"L*": 82, "a*": -6, "b*": 1, "C*": 6}, "sunlight_absorbed_by_an_opaque_piece_percent": 40, "daylight_through_a_10_nm_film_percent": 34, "width_of_hyperbolic_range_eV": 0.0, "absorption_of_a_small_sphere_in_water_um2_per_um3": {"400 to 700 nm": 36, "700 to 1350 nm": 7.1}, "mean_interband_ε2_from_800_to_2500_nm": 31}, "ground_state": {"method": "r²SCAN+rVV10", "program": "dft", "energy_above_hull_meV_per_atom": 37, "magnetic_order": "none"}, "notes_on_the_results": {"notes": ["The free electrons' plasma energy is 2.57 eV (3.0 along a, 1.4 along b and 3.0 along c). The plasmon is given for light polarised along a, where the crystal conducts best. With the transitions between bands, the lowest plasmon lies at 8.26 eV, where that polarisation's ε₁ rises through zero and ε₂, with the free electrons' part, is 0.77.", "Up to 8 eV, the mean ε₂ of the transitions between bands has local peaks of 5.0 at 4.0 eV and 1.5 at 6.8 eV. For light polarised along a, the ε₂ of the transitions between bands is already over 1 at 0.3 eV, the lowest energy that is looked at, so no onset is given. A clear window, in which it stays under 1 just above the plasmon, is looked for only where the plasmon lies under 5 eV.", "Between 0.5 and 5 eV, a small sphere of it in water absorbs with its most prominent peak at 3.20 eV, where its cross-section for each volume is 80 μm² per μm³ and ε is −2.3 + 3.4i. By 5 eV that cross-section has risen further, to 105. The sphere's plasmon needs ε₁ near −3.5 and a small ε₂.", "From 0.3 eV, the lowest energy that is looked at, to 0.94 eV, ε₁ is negative for one polarisation and positive for another, and that is the widest of several such stretches. But to count as hyperbolic it has to be larger in size than ε₂ in both, and no such range is 0.05 eV wide. Within that stretch it comes nearest at 0.36 eV, where ε is −33 + 82i along a, 23 + 57i along b and −6.1 + 89i along c."]}, "run_times": {"this_property": ["r²SCAN+rVV10 single point with independent-particle optics (10 atoms, 144 k-points, 72-point k-mesh for the optics, 193 bands, k·p interpolation between the k-points): 2.4 min on 4 vCPUs (AMD EPYC)."]}}